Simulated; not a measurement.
{"compound": "Al(C9H15O2)3", "formula": "C27H45AlO6", "g_per_mol": 492.6, "ligands_with_charges_guessed_from_their_bond_lengths": {"C9H15O2": "CCCCC(C(C)=O)=C(C)[O-], bound by 2 O in the start"}, "crystal": "This packing is hypothetical. The start is the measured structure of Co(C9H15O2)3 (at 293 K, Cortijo et al., 2017, doi:10.1021/acs.inorgchem.6b03094; COD 4345632), with its Co replaced by Al. A real crystal of the compound, if there is one, may pack or join in another way, which would probably make it less volatile. As it's used here, it's in P-1 and is made of molecules, with 2 C27H45AlO6 in a primitive cell.", "method": "Plane-wave PAW DFT in VASP 6.6.1, at 520 eV, without spin–orbit coupling. rev-vdW-DF2 relaxed the crystal, with its cell and in its starting symmetry unless a mode at Γ proved clearly unstable, and the free molecule. r²SCAN-D4, r²SCAN+rVV10 and, in all but the dearest crystals, PBE0-D4 are single points on those structures. The compound is taken to stay this crystal and to evaporate whole: melting, other crystal forms, the loss of a ligand and decomposition weren't calculated, so a value doesn't show that it can be sublimed. Each molecule is in a cube that keeps it over 9 Å from its images, with a dipole correction. The crystal's k-mesh is 2×2×1 for its energies, in a primitive cell of 7.8×11.8×15.2 Å, and repeats over at least 10.5 Å for its relaxation. PBE0's exact exchange is cut off at 7 Å in both phases. No larger or smaller molecule was tried in the vapour. Its vibrations weren't calculated, so it has no vapour pressure, and the crystal's stability is untested.", "known_errors": ["In a check against measurements, rev-vdW-DF2 met our marks for enthalpies and temperatures, but missed our mark for changes between like compounds. They're mostly halides, carbonyls, cyclopentadienyls and β-diketonates, with no amide or alkoxide. Some vibrations, single points and gases' shapes were redone after its first scores.", "On 69 measured crystals the enthalpy's mean error was 13% in rev-vdW-DF2, 13% in r²SCAN-D4, 19% in r²SCAN+rVV10 and 11% in PBE0-D4, with biases of +8%, +3%, +17% and +3%. Part of that is the measurements', as two of one compound differ by 13% on average, in the 39 that have several. In rev-vdW-DF2 the change between 92 like pairs was off by 14 kJ/mol (81% of its mean size), with the right sign in 40 of the 53 changes of 10 kJ/mol or more.", "On 29, the kelvins at which a measured pressure is reached were off by 8%, 12%, 8% and 12%, in that order of methods, and the pressures by a mean 1.0, 1.6, 1.0 and 1.7 powers of ten. For the 16 metal-organics, hypothetical packings included, log10 of the calculated pressure over the measured one averaged +1.2, +1.9, +0.1 and +2.4, and 9 M(acac)3's entropies of sublimation were 12 to 20% too high, which r²SCAN+rVV10's high enthalpies offset.", "Hypothetical packings were off by 24% in 25 enthalpies and 15% in 6 temperatures, in rev-vdW-DF2. The worst temperature, ZrBr4's, was off by -44%.", "A second DFT program, our DFT code, repeated 44 early crystals' static energies on the same structures. It differed by a mean 1.5% in r²SCAN+rVV10, but was always lower in rev-vdW-DF2: by 4 to 7% for compounds with carbon, and by up to 18% for halides.", "In small crystals, 680 eV (six tested) or finer grids (five) moved the static energies by 0.6% at most. Another 3 Å on the least vacuum and the mesh's least repeat (eleven) moved them by up to 0.3%, or 2% in SbI3. A larger cell for the vibrations moved six crystals' entropies by up to 1.6%, and their lowest optical modes by up to 7%, but in 39 whose first cell had forces of over 0.04 eV/Å it moved the entropy by up to 6%, and in 17 of those a low mode by 10 to 58%. ", "For a random 30 early molecules of over 35 atoms, a longer search of the gas's shapes, from another seed, gained at most 0.6 kJ/mol (0.3% of the static energy). "], "spin": {"net_unpaired_electrons": "0", "about": "No other spin of the crystal's own molecule was calculated."}, "sublimation": [{"change": "Al(C9H15O2)3, crystal → Al(C9H15O2)3, gas", "static_energy_kJ_per_mol": {"rev-vdW-DF2": 201.1, "r²SCAN-D4": 179.8, "r²SCAN+rVV10": 207.4, "PBE0-D4": 167.0, "range": "40.4 kJ/mol, 21% of their mean size"}, "enthalpy_at_298_K_kJ_per_mol_guessed_as_2RT_less": {"rev-vdW-DF2": 196.1, "r²SCAN-D4": 174.8, "r²SCAN+rVV10": 202.5, "PBE0-D4": 162.0, "range": "40.5 kJ/mol, 22% of their mean size"}}], "parts_of_the_first_static_energy_kJ_per_mol": {"parting_the_rigid_molecules_in_rev-vdW-DF2": 221.7, "their_relaxing_in_the_gas_in_rev-vdW-DF2": -20.6, "the_D4_term_of_r²SCAN-D4": 112.2, "the_D4_term_of_PBE0-D4": 181.1}, "in_rev-vdW-DF2": {"mean_bonds_Å": {"relaxed_crystal": {"Al–O": 1.888}, "gas": {"Al–O": 1.888}}, "crystal": {"density_g_per_cm3": 1.228, "short_contacts_between_molecules_Å": {"O···H": 2.33, "H···H": 2.15, "C···C": 3.35, "Al···C": 4.39}, "space_group": "P-1", "hall_symbol": "-P 1", "cell_Å_and_degrees": [7.78, 11.76, 15.247, 82.782, 77.107, 79.725], "fractional_sites": "Al 0.3385 0.0215 0.2516; O 0.3469 0.0537 0.1268; O 0.0906 0.0743 0.2751; O 0.3808 0.1736 0.2595; O 0.3255 0.9904 0.3772; O 0.3065 0.8670 0.2465; O 0.5879 0.9734 0.2290; C 0.2265 0.1107 0.0851; C 0.9946 0.1377 0.2226; C 0.3443 0.2313 0.3296; C 0.2915 0.0625 0.4381; C 0.4185 0.7730 0.2525; C 0.6769 0.8709 0.2400; C 0.0534 0.1596 0.1284; C 0.2879 0.1840 0.4194; C 0.6001 0.7681 0.2557; C 0.2821 0.1240 0.9838; C 0.8074 0.1825 0.2689; C 0.3730 0.3565 0.3093; C 0.2612 0.0065 0.5335; C 0.3440 0.6623 0.2547; C 0.8736 0.8689 0.2329; C 0.5566 0.3221 0.0197; C 0.7297 0.3829 0.4809; C 0.1077 0.4589 0.1226; C 0.9289 0.2297 0.0710; C 0.2291 0.2615 0.4965; C 0.7159 0.6520 0.2703; C 0.7005 0.2293 0.9739; C 0.9333 0.3597 0.4530; C 0.9642 0.4940 0.2049; C 0.8123 0.1580 0.0384; C 0.0242 0.2905 0.5266; C 0.8304 0.6007 0.1843; H 0.3146 0.2121 0.9612; H 0.1747 0.1134 0.9508; H 0.4008 0.0608 0.9606; H 0.8050 0.1904 0.3402; H 0.7186 0.1202 0.2655; H 0.7525 0.2661 0.2372; H 0.4270 0.3725 0.2366; H 0.4664 0.3765 0.3479; H 0.2469 0.4160 0.3275; H 0.1176 0.0177 0.5652; H 0.3303 0.0420 0.5770; H 0.3098 0.9131 0.5312; H 0.3341 0.6148 0.3222; H 0.4293 0.6037 0.2059; H 0.2099 0.6839 0.2397; H 0.9222 0.9320 0.1772; H 0.9548 0.7837 0.2223; H 0.8977 0.8977 0.2946; H 0.4714 0.2822 0.0792; H 0.6144 0.3891 0.0430; H 0.4701 0.3676 0.9737; H 0.6743 0.3015 0.5039; H 0.6691 0.4267 0.4242; H 0.6853 0.4397 0.5366; H 0.0477 0.4481 0.0657; H 0.1920 0.3764 0.1378; H 0.1948 0.5259 0.0994; H 0.8424 0.3000 0.1086; H 0.0073 0.2743 0.0115; H 0.2856 0.2205 0.5553; H 0.2837 0.3436 0.4774; H 0.8061 0.6608 0.3148; H 0.6325 0.5881 0.3085; H 0.7904 0.2702 0.9166; H 0.6383 0.1702 0.9442; H 0.9723 0.3121 0.3917; H 0.9839 0.4436 0.4339; H 0.8925 0.4206 0.2347; H 0.0289 0.5127 0.2581; H 0.7238 0.1185 0.0970; H 0.8997 0.0850 0.0038; H 0.9927 0.3401 0.5869; H 0.9667 0.2095 0.5487; H 0.9036 0.6675 0.1423; H 0.7439 0.5786 0.1422"}, "gas": {"Al(C9H15O2)3": {"search": "The learned potential OrbMol-v2 relaxed 72 shaken starts, with any groups turned, and no other isomer tried. DFT relaxed the shape that it has in the crystal's start, and the potential's lowest. The second ended lower, by 7.7 kJ/mol.", "ligand_atoms_at_bonding_distance": "Al has 6 O", "dipole_D": 1.8, "structure_Å": "Al 0.759 0.461 -0.417; O 0.812 -1.352 0.131; O 1.556 -0.048 -2.040; O 2.402 0.752 0.447; O 0.756 2.269 -0.928; O -0.936 0.237 -1.244; O -0.152 0.855 1.201; C 0.837 -2.404 -0.607; C 1.471 -1.187 -2.629; C 2.795 1.845 1.000; C 1.264 3.255 -0.275; C -2.054 -0.078 -0.697; C -1.317 0.454 1.573; C 1.040 -2.384 -2.006; C 2.206 3.111 0.771; C -2.283 -0.101 0.701; C 0.679 -3.703 0.151; C 1.933 -1.191 -4.068; C 3.991 1.695 1.909; C 0.802 4.616 -0.741; C -3.175 -0.367 -1.668; C -1.613 0.669 3.040; C -3.051 -3.850 -3.260; C -0.273 4.374 4.303; C -2.612 -4.341 2.201; C 0.857 -3.637 -2.837; C 2.611 4.292 1.628; C -3.590 -0.657 1.226; C -1.696 -3.850 -2.553; C 0.390 4.440 2.927; C -2.604 -2.813 2.240; C -0.522 -3.713 -3.524; C 1.911 4.304 3.003; C -3.621 -2.199 1.277; H 0.717 -3.486 1.225; H 1.469 -4.425 -0.106; H -0.286 -4.183 -0.079; H 2.251 -0.177 -4.337; H 1.124 -1.507 -4.745; H 2.771 -1.889 -4.218; H 4.396 0.683 1.790; H 3.700 1.835 2.962; H 4.774 2.437 1.689; H 1.640 5.311 -0.894; H 0.130 5.072 0.004; H 0.250 4.491 -1.680; H -2.774 -0.337 -2.689; H -3.971 0.390 -1.573; H -3.641 -1.347 -1.488; H -1.738 -0.294 3.560; H -2.539 1.245 3.194; H -0.770 1.207 3.490; H -3.202 -2.915 -3.823; H -3.125 -4.684 -3.976; H -3.882 -3.950 -2.544; H -0.054 3.414 4.798; H -1.367 4.471 4.232; H 0.093 5.177 4.963; H -3.598 -4.742 2.486; H -1.864 -4.770 2.884; H -2.388 -4.709 1.185; H 1.640 -3.704 -3.609; H 0.985 -4.536 -2.212; H 3.702 4.300 1.788; H 2.381 5.237 1.113; H -3.793 -0.272 2.238; H -4.432 -0.308 0.605; H -1.582 -4.785 -1.974; H -1.658 -3.022 -1.822; H -0.013 3.639 2.283; H 0.133 5.399 2.440; H -2.822 -2.470 3.269; H -1.596 -2.439 1.990; H -0.531 -4.567 -4.227; H -0.675 -2.804 -4.136; H 2.324 5.129 3.612; H 2.152 3.370 3.544; H -3.430 -2.604 0.265; H -4.638 -2.532 1.555"}}}, "run_times": ["r²SCAN single point on a molecule, to choose its spin, in VASP (79 atoms): 78 s on 32 vCPUs (AMD EPYC).", "rev-vdW-DF2 relaxation of a crystal and its cell in VASP (158 atoms): 1,347 s on 16 vCPUs (AMD EPYC).", "single points on a crystal, up to r²SCAN+rVV10, in VASP (158 atoms): 850 s on 16 vCPUs (AMD EPYC).", "single points on a crystal, up to PBE0, in VASP (158 atoms): 4,382 s on 16 vCPUs (AMD EPYC).", "rev-vdW-DF2 single point on a molecule in its crystal's shape, in VASP (79 atoms): 136 s on 32 vCPUs (AMD EPYC).", "a search of a molecule's shapes, with the learned potential OrbMol-v2 (79 atoms): 606 s on 8 vCPUs (AMD EPYC).", "rev-vdW-DF2 relaxation of a molecule in VASP, 2 runs (79 atoms): 1,085 to 2,122 s each on 32 vCPUs (AMD EPYC, Intel Xeon).", "single points on a molecule, up to r²SCAN+rVV10, in VASP (79 atoms): 561 s on 32 vCPUs (Intel Xeon).", "single points on a molecule, up to PBE0, in VASP (79 atoms): 1,051 s on 32 vCPUs (Intel Xeon)."]}